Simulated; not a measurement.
{"formula": "TiFeIrAl", "space_group": "F-43m", "property": "infrared spectrum", "method": {"name": "r²SCAN, from the harmonic vibrations at Γ and the Born charges", "program": "dft", "known_error": "In our tests of r²SCAN on 200 measured infrared and Raman lines of 41 crystals, half of the frequencies were within 1.6% and nine in ten within 7%, soft ones worst, but no intensity was compared with a measurement."}, "notes": ["By symmetry, the optical modes are 3T2, seen in both Raman and infrared spectra.", "The lines are at their harmonic, transverse frequencies. Stability away from Γ wasn't calculated. Intensities are areas, averaged over directions and for a mole of the formula as it's written. A relative one has the largest as 100. Only the main shares of the kinetic energy are given.", "The values leave out spin–orbit coupling.", "The remaining notes are on the crystal's structure and ground state.", "In an intermetallic compound, boride, carbide or silicide of a transition metal, the gap in r²SCAN can be too wide as well as too narrow."], "structure": {"cell": {"a": 5.946}, "sites": [["Ti", "4a", 0, 0, 0], ["Fe", "4c", 0.25, 0.25, 0.25], ["Ir", "4d", 0.75, 0.75, 0.75], ["Al", "4b", 0.5, 0.5, 0.5]], "relaxed_in": "r²SCAN", "starting_structure": "a calculated one from the Open Quantum Materials Database"}, "values": {"infrared_active_lines": 3, "strongest_line_cm-1": 279, "its_intensity_km_per_mol": 3368, "total_intensity_km_per_mol": 4043, "highest_polar_longitudinal_frequency_cm-1": 368, "lines": [{"frequency_cm-1": 241, "symmetry": "T2", "relative_intensity": 6, "raman_active": true, "kinetic_energy": "Fe 42%, Ir 39%"}, {"frequency_cm-1": 279, "symmetry": "T2", "relative_intensity": 100, "raman_active": true, "kinetic_energy": "Ti 60%, Fe 37%"}, {"frequency_cm-1": 345, "symmetry": "T2", "relative_intensity": 14, "raman_active": true, "kinetic_energy": "Al 84%"}]}, "ground_state": {"method": "r²SCAN", "program": "dft", "energy_above_hull_meV_per_atom": 0, "magnetic_order": "none"}, "notes_on_the_results": {"notes": ["The Born charges, as means over directions and each element's atoms, are 5.51 for Ti, −4.13 for Fe, −4.41 for Ir and 3.03 for Al. A flat surface's strongest phonon polariton, at which the permittivity is −1, lies at 367 cm⁻¹, and most of its motion is that of lines of higher frequency than the one at 279 cm⁻¹."]}, "run_times": {"this_property": ["r²SCAN DFPT Γ-point phonons, permittivity and Born charges with their ground state (4 atoms, 9×9×9 k-mesh, 14×14×14 k-mesh for the density and further k-points of its own for the field's response): 46 s on 4 vCPUs (AMD EPYC)."]}}